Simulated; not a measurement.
{"formula": "TiC", "space_group": "Fm-3m", "property": "core-level binding energy in X-ray photoemission", "of": {"line": "Ti 2p3/2"}, "method": {"name": "HSE06 without the valence electrons' spin–orbit coupling, with a core electron lifted to the Fermi level on one atom in a supercell of 54 atoms, and the valence electrons relaxed (ΔSCF)", "program": "dft", "known_error": "In our tests without moments, this calculation in HSE06 missed 25 measured lines of B to Ti by 0.45 eV on average, mostly on the low side."}, "notes": ["The energies are the calculation's own, with no measured line to set their scale. In the supercell, the DFT code's search for a lower state of the electrons was off. Satellites, vibrations and surfaces are left out."], "structure": {"cell": {"a": 4.328}, "sites": [["Ti", "4a", 0, 0, 0], ["C", "4b", 0.5, 0.5, 0.5]], "relaxed_in": "r²SCAN", "starting_structure": "a measured one from the Crystallography Open Database"}, "values": {"binding_energy_from_the_fermi_level_eV": 454.52, "counted_from": "the Fermi level"}, "measured": ["The measured binding energy of the core level of its Ti atoms is 454.8 eV, for the 2p3/2 line, counted from the Fermi level, by x-ray photoemission, on a single crystal (Kataev et al., Carbon, 2018)."], "ground_state": {"method": "r²SCAN", "program": "dft", "energy_above_hull_meV_per_atom": 0, "magnetic_order": "none"}, "notes_on_the_results": {"notes": ["The same calculation in plain r²SCAN gives 457.00 eV. Part of that difference is the core's own, and alike in all of the element's crystals.", "The energies include −0.08 eV, by which a finer search of the k-points moves their zero in the ground state's own functional."]}, "run_times": {"this_property": ["HSE06 single point (2 atoms, 12×12×12 k-mesh): 24 s on 16 vCPUs (Intel Xeon).", "HSE06 ΔSCF core-level binding energy from a ground state and a spin-polarised core-hole run (54 atoms, 4×4×4 k-mesh): 4.4 h on 16 vCPUs (AMD EPYC).", "r²SCAN single point (2 atoms, 12×12×12 k-mesh): 6 s on 4 vCPUs (Intel Xeon).", "r²SCAN ΔSCF core-level binding energy from a ground state and a spin-polarised core-hole run (54 atoms, 4×4×4 k-mesh): 51 s on 16 vCPUs (AMD EPYC).", "Together these used 70 vCPU-hours."]}}